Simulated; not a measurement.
{"property": "formation energy and charge levels of a defect in a 2D semiconductor or insulator", "host": "monolayer WSe₂ (2H)", "formula": "WSe2", "defect": "Mo on a site of W beside an adatom of H", "symbol": "Mo_W–H_ad", "series": ["Atoms on a site of W, beside an adatom of H, in monolayer WSe₂, with what is put in changing", "Monolayers with Mo on the site of a cation beside H as an adatom, with the host changing"], "method": "Plane-wave PAW DFT in our DFT code, on a free-standing monolayer that repeats only in its plane, with no symmetry and no vibrations. r²SCAN+rVV10 made 107 rough relaxations in a cell of 48 sites at one k-point, from different sites, remade bonds, random moves and net spins, and from the lowest neutral shapes among 120 relaxations in the learned potential PET-MAD and in another. r²SCAN+rVV10 relaxed the lowest few at each charge in the main cell of 108 sites at Γ, and HSE06, which has no dispersion here, relaxed the lowest few of those, and each charge's shape at the next. r²SCAN+rVV10 also tried HSE06's lowest. rev-vdW-DF2 relaxed only r²SCAN+rVV10's lowest, or failing that HSE06's. Each of these three functionals has its own lattice, which is held. Forces were brought under 0.025 eV/Å. The charges from −2 to +2 were tried. The screened hybrid is a single point on HSE06's structure. It is r²SCAN with a share of exact exchange that follows the sheet's calculated screening, from 6% at short range to 100% at long range. Spin–orbit coupling is only in the values that name it, which are single points with any moment along the normal. Each listed charge's lowest state in the main cell was tested by our DFT code's search for lower electronic states. A charged cell is corrected to a lone defect by our own form of the dielectric-slab correction (after Komsa and others, Phys. Rev. X 4, 031044), with r²SCAN+rVV10's static polarisabilities and the far atoms' potentials.", "lab_check_and_known_error": "This kind missed its lab check for levels, sites and ionisation energies, and passed it for the type of doping. The levels were measured by tunnelling in Mo and W dichalcogenides on substrates, while these sheets are free, and are themselves uncertain by 0.1 to 0.35 eV. With spin–orbit shifts added, HSE06's one-electron levels missed 21 measured depths by 0.30 eV on average (14% of the gap, against a mark of 10%), mostly by being shallower, and ordered 87% of clearly different pairs rightly. Its charge transition levels missed 12 by 0.29 eV (15%), the screened hybrid's by 0.27 (14%), and both ordered only 55% rightly. HSE06 had the measured type of doping in 24 of 26 cases, and the site, shape or spin in 10 of 14, some of them measured on thicker crystals, and two hosts' ionisation energies missed by 3% on average. Before doubtful measurements were set aside those were 25 of 29, 10 of 15 and, for three hosts, 6%. No formation energy was checked against a measurement. In r²SCAN+rVV10, and mostly in Mo and W dichalcogenides, a cell about twice as large moved formation energies and levels by 0.02 eV on average (under 1% of the mean energy or gap), though a shallow carrier's can move by 0.2. In that functional VASP repeated 49 formation energies to 0.02 eV on average (0.7% of their mean size), and 99 levels to under 0.01 eV (0.3% of the gap). In 59 cases from across this kind, a search with three times the starts found an HSE06 state that was over 0.1 eV lower (4% of a typical gap) at 10 of 195 charges, by up to 0.85 eV, though at none in a Mo or W dichalcogenide.", "definitions": "A defect counts as named while its guests stay near their sites and no other atom leaves its own by most of a bond. Other defects of the same atoms, such as swaps, weren't searched in full. Charge transition levels are thermodynamic, between the lowest shapes and spins found at each charge, and include the weakly screened energy of charging a sheet in vacuum. Of the band gaps, only the screened hybrid's and G₀W₀'s have that energy too, so a level just beyond another method's edge (a negative depth) can be inside a free sheet's gap. The screened hybrid's depths can be a few tenths of an eV too large, as its gap is mostly wider than G₀W₀'s and lacks spin–orbit coupling. A substrate or a dielectric would narrow the gap, and make donors and acceptors shallower. A carrier spreads over the cell if its mean weight on the outer half of the atoms is over 60% of that on all. A charge that is only such a carrier isn't counted, and a method that doesn't hold a charge has no value for its levels. A defect that is positive at mid-gap acts as a donor, and one that is negative as an acceptor, while a neutral one may still be a deep trap. There two charges are given where a level lies within 0.1 eV, and a neutral defect's spread carrier counts as given up. The screening length is 2π times the in-plane polarisability. One-electron levels are Kohn–Sham eigenvalues above that method's valence band, aligned by the far atoms with no charge correction. They're among the ten bands on either side of the last filled one, less those that spread over the cell. Without spin or spin–orbit coupling each holds two electrons. HSE06's solid reservoirs have r²SCAN+rVV10's cells, which are scaled to its own minimum unless they hold layers, chains or molecules. In a limit that is rich in one of the host's elements, the monolayer sets the other's, and no further compound is considered. A method in which the monolayer is unstable against its elements has no such limits. Heights count from the bent sheet, and nearest atoms are in Å from the defect's middle, with z along the normal. Moments are Hirshfeld's. A small v is a vacancy.", "notes": ["In HSE06 and r²SCAN+rVV10 neutral Mo_W–H_ad is metastable, since the same atoms are lower as another defect, which is described at the end. No barrier between them was calculated, and no other neutral value is of that form.", "At the charge +2, r²SCAN+rVV10 didn't hold a further hole at the defect.", "At the charge -2, r²SCAN+rVV10 didn't hold a further electron at the defect."], "host_values": {"lattice_constants_Å": {"HSE06": [3.287], "r²SCAN+rVV10": [3.299], "rev-vdW-DF2": [3.304]}, "bonds_in_HSE06_Å": {"W–Se": [2.52]}, "band_gap_eV": {"HSE06": 2.08, "screened hybrid": 2.58, "r²SCAN+rVV10": 1.7, "rev-vdW-DF2": 1.6, "r²SCAN+rVV10 with spin–orbit coupling": 1.41, "G₀W₀ from r²SCAN, on HSE06's structure": 2.35}, "valence_band_from_the_vacuum_eV": {"HSE06": -5.47, "screened hybrid": -5.77, "r²SCAN+rVV10": -5.34, "rev-vdW-DF2": -5.31, "r²SCAN+rVV10 with spin–orbit coupling": -5.09}, "static_screening_length_in_r²SCAN+rVV10_Å": 44.1, "formation_energy_eV_per_formula_unit": {"HSE06": -1.94, "r²SCAN+rVV10": -1.62, "rev-vdW-DF2": -1.48}}, "formation_energy_when_neutral_eV": {"caution": "Some of these results are doubtful; see the notes after them.", "from bcc Mo, H₂ gas and bcc W": {"HSE06": 1.43, "r²SCAN+rVV10": 1.36, "rev-vdW-DF2": 1.44}, "on the two limits": "They are lower bounds, since a guest's own compounds with the host's elements may form first, which can raise them by several eV.", "W-rich, with Mo from bcc Mo and H from H₂ gas": {"HSE06": 1.43, "r²SCAN+rVV10": 1.36, "rev-vdW-DF2": 1.44}, "Se-rich, with Mo from bcc Mo and H from H₂ gas": {"HSE06": -0.51, "r²SCAN+rVV10": -0.26, "rev-vdW-DF2": -0.04}, "notes_on_the_results": {"caution": ["At the charge 0 the same atoms were 0.6 eV lower as another defect, in HSE06, which isn't counted."]}}, "energy_to_part_it_into_its_two_neutral_defects_eV": {"HSE06": 0.21, "r²SCAN+rVV10": 0.17, "rev-vdW-DF2": 0.13}, "charge_with_the_Fermi_level_at_mid_gap": {"HSE06": "0", "screened hybrid": "0", "r²SCAN+rVV10": "0", "rev-vdW-DF2": "0"}, "charges_stable_within_the_gap": {"HSE06": [1, 0, -1], "screened hybrid": [1, 0, -1]}, "charge_transition_levels": [{"transition": "(+1/0)", "caution": "Some of these results are doubtful; see the notes after them.", "from_the_vacuum_eV": {"HSE06": -4.72, "screened hybrid": -4.76, "r²SCAN+rVV10": -4.76, "rev-vdW-DF2": -4.74, "r²SCAN+rVV10 with spin–orbit coupling": -4.74}, "above_the_valence_band_eV": {"HSE06": 0.76, "screened hybrid": 1.0, "r²SCAN+rVV10": 0.59, "rev-vdW-DF2": 0.57, "r²SCAN+rVV10 with spin–orbit coupling": 0.35}, "below_the_conduction_band_eV": {"HSE06": 1.32, "screened hybrid": 1.57, "r²SCAN+rVV10": 1.11, "rev-vdW-DF2": 1.03, "r²SCAN+rVV10 with spin–orbit coupling": 1.07}, "notes_on_the_results": {"caution": ["At the charge +1 the same atoms were 0.9 eV lower as another defect, in r²SCAN+rVV10's rough search, which isn't counted. At the charge 0 the same atoms were 0.6 eV lower as another defect, in HSE06, which isn't counted."]}}, {"transition": "(0/-1)", "caution": "Some of these results are doubtful; see the notes after them.", "from_the_vacuum_eV": {"HSE06": -3.77, "screened hybrid": -3.79, "r²SCAN+rVV10": -3.84, "rev-vdW-DF2": -4.04, "r²SCAN+rVV10 with spin–orbit coupling": -3.84}, "above_the_valence_band_eV": {"HSE06": 1.71, "screened hybrid": 1.97, "r²SCAN+rVV10": 1.5, "rev-vdW-DF2": 1.27, "r²SCAN+rVV10 with spin–orbit coupling": 1.25}, "below_the_conduction_band_eV": {"HSE06": 0.37, "screened hybrid": 0.6, "r²SCAN+rVV10": 0.2, "rev-vdW-DF2": 0.33, "r²SCAN+rVV10 with spin–orbit coupling": 0.16}, "notes_on_the_results": {"caution": ["At the charge 0 the same atoms were 0.6 eV lower as another defect, in HSE06, which isn't counted. At the charge -1 the same atoms were 0.2 eV lower as another defect, in r²SCAN+rVV10's rough search, which isn't counted."]}}], "agreement_of_the_methods": "HSE06, r²SCAN+rVV10 and rev-vdW-DF2 agree on the sign of the formation energy from the elements, and span 0.08 eV, or 6% of the largest. HSE06, screened hybrid, r²SCAN+rVV10 and rev-vdW-DF2 agree on its charge at mid-gap. From the vacuum, the 4 functionals' (+1/0) levels span 0.04 eV, or 2% of HSE06's gap. From the vacuum, the 4 functionals' (0/-1) levels span 0.27 eV, or 13% of HSE06's gap.", "states": [{"charge": 1, "method": "HSE06", "net_spin_μB": 0, "structure": "One Mo lies 0.05 Å along the normal from a site of W, with 1 H at 1.76 Å, 6 Se at 2.53 (×3), 2.56 (×2) and 2.63 Å and 6 W at 3.30 Å. One H lies 1.79 Å along the normal and 0.28 Å sideways from a site of W, with 1 Mo at 1.76 Å and 1 Se at 1.77 Å. The Mo and the H are 1.76 Å apart.", "Bader_charges_e": ["Mo +0.98", "H -0.05"], "one_electron_levels_in_the_gap_eV": {"HSE06": ["1.80: empty, 57% on W, 26% on Se, 14% on Mo", "2.05: empty, 42% on Se, 35% on W, 22% on Mo"], "r²SCAN+rVV10 with spin–orbit coupling": ["1.16 (×2): empty", "1.35 (×2): empty"]}, "charge_correction_eV": 0.75, "nearest_atoms": ["Mo 0.00 -0.14 0.09", "H 0.00 0.14 1.83", "Se 0.00 1.91 1.75", "Se 1.72 -1.15 1.70", "Se -1.72 -1.15 1.70", "Se 1.63 -1.09 -1.59", "Se -1.64 -1.09 -1.59", "Se 0.00 1.75 -1.59", "W -1.66 2.72 0.04", "W 1.65 2.72 0.04", "W -1.65 -3.01 0.03", "W 1.65 -3.01 0.03", "W 3.30 -0.15 0.03", "W -3.31 -0.15 0.04", "Se 3.31 1.76 1.70", "Se -3.31 1.76 1.70"], "next_states_found": [{"higher_by_eV": {"HSE06": 0.04}, "net_spin_μB": 0, "structure": "One Mo lies on a site of W, with 6 Se at 2.50 and 2.52 (×5) Å and 6 W at 3.29 (×5) and 3.31 Å. One H lies 0.14 Å beyond the sheet's outer plane of atoms, in line with a site of W along the normal, with 1 Se at 1.77 Å and 1 W at 1.78 Å. The Mo and the H are 3.55 Å apart."}, {"higher_by_eV": {"HSE06": 0.06}, "net_spin_μB": 0, "structure": "One Mo lies 0.08 Å sideways from a site of W, with 6 Se at 2.47, 2.51 (×4) and 2.54 Å and 6 W at 3.23 (×2), 3.28 (×2) and 3.42 (×2) Å. One H lies 1.33 Å beyond the sheet's outer plane of atoms, in line with a site of Se along the normal, with 1 Se at 1.48 Å. The Mo and the H are 3.60 Å apart."}]}, {"charge": 0, "method": "HSE06", "net_spin_μB": 1, "structure": "One Mo lies 0.09 Å along the normal and 0.07 Å sideways from a site of W, with 6 Se at 2.50 (×3), 2.52 (×2) and 2.81 Å and 6 W at 3.24 (×2), 3.29 (×2) and 3.35 (×2) Å. One H lies 1.14 Å beyond the sheet's outer plane of atoms, leaning from its nearest atom, with 1 Se at 1.53 Å. The Mo and the H are 4.35 Å apart.", "largest_moments_μB": ["Mo 0.75", "H 0.10", "Se 0.09"], "Bader_charges_e": ["Mo +0.99", "H -0.08"], "one_electron_levels_in_the_gap_eV": {"HSE06": ["0.19: up, filled, 34% on Se, 33% on Mo, 24% on W, 9% on H", "1.69: down, empty, 34% on Se, 28% on W, 27% on Mo, 11% on H"], "r²SCAN+rVV10 with spin–orbit coupling": ["0.13: filled", "1.04: empty"]}, "nearest_atoms": ["Mo 1.40 0.81 -0.07", "H -1.40 -0.81 2.84", "Se -0.39 -0.22 1.85", "Se -0.31 -0.18 -1.60", "Se 1.34 2.70 -1.69", "Se 3.01 -0.19 -1.69", "Se 1.35 2.66 1.64", "Se 2.98 -0.16 1.64", "Se -1.97 -3.05 1.69", "Se -3.63 -0.18 1.69", "W -1.95 0.77 0.06", "W -0.31 -2.07 0.06", "W 2.98 3.63 -0.02", "W 4.64 0.76 -0.02", "W -0.30 3.62 0.01", "W 2.98 -2.07 0.01", "Se 1.36 -3.03 1.69", "Se -1.94 2.69 1.69", "W -3.60 -2.08 0.03"], "next_states_found": [{"higher_by_eV": {"HSE06": 0.19}, "net_spin_μB": 1, "structure": "One Mo lies on a site of W, with 6 Se at 2.52 (×4), 2.53 and 2.56 Å and 6 W at 3.27 (×2), 3.29 (×3) and 3.34 Å. One H lies 1.15 Å beyond the sheet's outer plane of atoms, leaning from its nearest atom, with 1 Se at 1.55 Å. The Mo and the H are 3.24 Å apart."}, {"higher_by_eV": {"HSE06": 0.29}, "net_spin_μB": 1, "structure": "One Mo lies 0.08 Å along the normal and 0.08 Å sideways from a site of W, with 1 H at 2.15 Å, 6 Se at 2.50 (×3), 2.54 (×2) and 3.08 Å and 6 W at 3.23 (×2), 3.30 (×2) and 3.38 (×2) Å. One H lies 1.90 Å along the normal and 0.73 Å sideways from a site of W, with 1 Se at 1.51 Å and 1 Mo at 2.15 Å. The Mo and the H are 2.15 Å apart."}]}, {"charge": -1, "method": "HSE06", "net_spin_μB": 0, "structure": "One Mo lies 0.13 Å along the normal from a site of W, with 6 Se at 2.49 (×3), 2.53 (×2) and 2.89 Å and 6 W at 3.25 (×2), 3.28 (×2) and 3.31 (×2) Å. One H lies 1.17 Å beyond the sheet's outer plane of atoms, leaning from its nearest atom, with 1 Se at 1.59 Å. The Mo and the H are 4.47 Å apart.", "Bader_charges_e": ["Mo +0.94", "H -0.18"], "one_electron_levels_in_the_gap_eV": {"HSE06": ["0.96: filled, 37% on Mo, 31% on Se, 21% on W, 11% on H"], "r²SCAN+rVV10 with spin–orbit coupling": ["0.76 (×2): filled"]}, "charge_correction_eV": 0.75, "nearest_atoms": ["Mo 1.44 0.83 -0.12", "H -1.44 -0.83 2.87", "Se -0.35 -0.20 1.90", "Se 3.02 -0.10 1.62", "Se 1.42 2.67 1.62", "Se -0.25 -0.15 -1.64", "Se 1.41 2.75 -1.72", "Se 3.08 -0.16 -1.72", "Se -3.55 -0.14 1.70", "Se -1.89 -3.00 1.70", "W -1.86 0.78 0.07", "W -0.25 -2.00 0.08", "W 3.05 3.67 -0.04", "W 4.70 0.80 -0.04", "W -0.22 3.66 -0.01", "W 3.06 -2.02 -0.01", "W -3.53 -2.04 0.04", "Se -1.86 2.73 1.68", "Se 1.43 -2.97 1.68"], "next_states_found": [{"higher_by_eV": {"HSE06": 0.19}, "net_spin_μB": 0, "structure": "One Mo lies 0.05 Å along the normal from a site of W, with 6 Se at 2.52 (×3), 2.53 and 2.55 (×2) Å and 6 W at 3.20, 3.27, 3.29 and 3.32 (×3) Å. One H lies 1.18 Å beyond the sheet's outer plane of atoms, leaning from its nearest atom, with 1 Se at 1.62 Å. The Mo and the H are 3.24 Å apart."}]}], "lowest_neutral_shapes_of_the_search": [{"method": "r²SCAN+rVV10, roughly, in the small cell", "above_the_lowest_eV": 0.0, "net_spin_μB": 1, "structure": "One Mo lies 0.08 Å along the normal and 0.06 Å sideways from a site of W, with 6 Se at 2.51 (×3), 2.54 (×2) and 2.79 Å and 6 W at 3.25 (×2), 3.29 (×2) and 3.36 (×2) Å. One H lies 1.15 Å beyond the sheet's outer plane of atoms, leaning from its nearest atom, with 1 Se at 1.55 Å. The Mo and the H are 4.34 Å apart."}, {"method": "r²SCAN+rVV10, roughly, in the small cell", "above_the_lowest_eV": 0.15, "net_spin_μB": 1, "structure": "One Mo lies on a site of W, with 6 Se at 2.53 (×4), 2.54 and 2.56 Å and 6 W at 3.28, 3.30 (×4) and 3.34 Å. One H lies 1.17 Å beyond the sheet's outer plane of atoms, leaning from its nearest atom, with 1 Se at 1.57 Å. The Mo and the H are 3.26 Å apart."}, {"method": "r²SCAN+rVV10, roughly, in the small cell", "above_the_lowest_eV": 0.3, "net_spin_μB": 1, "structure": "One Mo lies 0.07 Å along the normal and 0.09 Å sideways from a site of W, with 1 H at 2.02 Å, 6 Se at 2.51 (×3), 2.55 (×2) and 3.08 Å and 6 W at 3.24 (×2), 3.30 (×2) and 3.40 (×2) Å. One H lies 1.77 Å along the normal and 0.71 Å sideways from a site of W, with 1 Se at 1.54 Å and 1 Mo at 2.02 Å. The Mo and the H are 2.02 Å apart."}, {"method": "r²SCAN+rVV10, roughly, in the small cell", "above_the_lowest_eV": 0.49, "net_spin_μB": 1, "structure": "One Mo lies 0.08 Å along the normal and 0.09 Å sideways from a site of W, with 1 H at 1.69 Å, 6 Se at 2.53, 2.57 (×3) and 2.60 (×2) Å and 6 W at 3.26 (×2), 3.31 (×2) and 3.44 (×2) Å. One H lies 1.77 Å along the normal and 0.14 Å sideways from a site of W, with 1 Mo at 1.69 Å. The Mo and the H are 1.70 Å apart."}], "the_same_neutral_atoms_as_another_defect": {"lower_by_eV": {"HSE06": 0.62, "r²SCAN+rVV10": 0.62}, "method": "HSE06", "net_spin_μB": 1, "structure": "One Mo lies 0.21 Å sideways from a site of W, with 6 Se at 2.48 (×2) and 2.58 (×4) Å and 6 W at 3.13 (×2), 3.29 (×2) and 3.53 (×2) Å. One H lies in the sheet's middle plane, bridging two atoms, with 2 W at 1.84 Å. The Mo and the H are 2.26 Å apart."}, "run_times": ["r²SCAN+rVV10 single point in our DFT code (48 atoms): 18 s on 4 vCPUs (AMD EPYC).", "r²SCAN+rVV10 rough relaxations of the search, up to eight in turn, in our DFT code, 18 runs (49 atoms): 107 to 3,532 s each on 4 vCPUs (AMD EPYC, Intel Xeon).", "relaxations with a learned potential, and not DFT (49 atoms): 9 s on one shared H100.", "relaxations with the learned potential PET-MAD, and not DFT (49 atoms): 131 s on 16 vCPUs (AMD EPYC).", "r²SCAN+rVV10 single point in our DFT code, 5 runs (108 to 109 atoms): 45 to 229 s each on 16 vCPUs (AMD EPYC, Intel Xeon).", "r²SCAN+rVV10 relaxation in our DFT code, 15 runs (109 atoms): 81 to 415 s each on 16 vCPUs (AMD EPYC, Intel Xeon).", "HSE06 single point in our DFT code (108 atoms): 17 s on one H200.", "HSE06 relaxation in our DFT code, 9 runs (109 atoms): 13 to 41 s each on one H200.", "r²SCAN+rVV10 search for a lower electronic state in our DFT code, 5 runs (109 atoms): 210 to 535 s each on 16 vCPUs (AMD EPYC).", "HSE06 search for a lower electronic state in our DFT code, 4 runs (109 atoms): 47 to 97 s each on one H200.", "HSE06 search for a lower electronic state in our DFT code (109 atoms): 2,350 s on 32 vCPUs (Intel Xeon).", "screened hybrid single point in our DFT code (108 atoms): 36 s on one H200.", "screened hybrid single point with a search for a lower electronic state in our DFT code, 3 runs (109 atoms): 50 to 111 s each on one H200.", "rev-vdW-DF2 single point in our DFT code (108 atoms): 42 s on 16 vCPUs (AMD EPYC).", "rev-vdW-DF2 relaxation with a search for a lower electronic state in our DFT code, 3 runs (109 atoms): 110 to 685 s each on 16 vCPUs (AMD EPYC, Intel Xeon).", "r²SCAN+rVV10 spin–orbit single point in our DFT code (108 atoms): 15 s on one H200.", "r²SCAN+rVV10 spin–orbit single point with a search for a lower electronic state in our DFT code, 3 runs (109 atoms): 22 to 35 s each on one H200."]}